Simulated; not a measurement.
{"formula": "Al2W3O12", "space_group": "Pbcn", "property": "the electronic and static permittivities, Born charges and optical vibrations at Γ", "method": {"name": "the dielectric response, starting from the crystal as relaxed in PBE+U (U = 6.2 eV on W)", "program": "our DFT code", "run_in": "PBE+U", "as_run": ["Our DFT code calculated the response to a field and the vibrations at Γ by perturbation theory in PBE+U, for the relaxed crystal."], "by_quantity": ["birefringence: PBE+U, of the electrons alone, at long wavelengths; in size", "refractive index: PBE+U, of the electrons alone, at long wavelengths"], "in_general": "Perturbation theory gives the electronic permittivity and, except in most magnets, the Born charges. Where it can't take the ground state's functional, another stands in. Harmonic vibrations give the ions' part. Against measurements, r²SCAN's electronic permittivity was typically 5% off (HSE06's 2%), at worst 31% high or 66% low, and the top frequency 3%. Across 120 crystals, r²SCAN's static permittivity was typically 4% off below 20, and 21% above. Our DFT code gives the electrons' response and force constants. A repeat uses VASP. Our own scripts take slopes where runs give only forces or Berry phases, impose symmetry and sum rules, find the modes, and apply Gonze and Lee's formulas."}, "notes": ["Our DFT code calculated the response to a field and the vibrations at Γ by perturbation theory in PBE+U, for the relaxed crystal."], "structure": {"cell": {"a": 12.843, "b": 9.184, "c": 9.269}, "sites": [["Al", "8d", 0.1182, 0.2502, 0.0331], ["W", "4c", 0, 0.5263, 0.25], ["W", "8d", 0.1446, 0.1067, 0.3846], ["O", "8d", 0.0227, 0.185, 0.4341], ["O", "8d", 0.0682, 0.3621, 0.8757], ["O", "8d", 0.092, 0.4131, 0.1582], ["O", "8d", 0.1394, 0.0857, 0.9123], ["O", "8d", 0.1648, 0.1415, 0.1966], ["O", "8d", 0.2455, 0.1852, 0.4923]], "relaxed_in": "PBE+U (U = 6.2 eV on W)", "starting_structure": "a calculated one from the Materials Project"}, "values": {"electronic_permittivity": 2.94, "static_permittivity": 6.2, "refractive_index": 1.713, "birefringence": 0.019, "lowest_optical_vibration_at_Γ_in_cm⁻¹": 38, "highest_vibration_at_Γ_without_the_longitudinal_shift_in_cm⁻¹": 1020, "highest_vibration_at_Γ_with_the_longitudinal_shift_in_cm⁻¹": 1020}, "notes_on_the_results": {"notes": ["Electronic permittivity ε∞, with the ions held: 2.90 along a, 2.97 along b and 2.94 along c, with a mean of 2.94. Well below the gap and above the vibrations, the mean gives a refractive index of 1.713, and the birefringence is 0.019.", "Born charges in e, as means over directions, with their range over an element's sites: Al +4.33, W +3.70 to +3.80, O −1.78 to −1.59.", "Static permittivity, with the ions free and the cell held: 6.08 along a, 6.36 along b and 6.29 along c, with a mean of 6.25. Of the 3.31 that the ions add to the mean, 0.53 comes from the vibration at 401 cm⁻¹ (kinetic energy 69% Al and 29% O) and 0.49 from that at 401 cm⁻¹ (71% Al and 26% O). The lowest vibration that adds 0.1 or more is at 344 cm⁻¹ (84% O and 11% W), and adds 0.17. The polar vibrations' mean frequency, weighted by what each adds and taken over inverse squares, is 380 cm⁻¹. That leaves out those under 124 cm⁻¹, which together add only 0.09.", "Optical vibrations at Γ, without the longitudinal shift, run from 38 to 1020 cm⁻¹, and number 201. The lowest one's kinetic energy is 83% O and 17% W, and the highest one's 100% O. With the field that a long polar wave brings, the polar vibrations reach 1018 cm⁻¹ at most, so the highest frequency is still the 1020 of one that isn't polar."]}, "run_times": {"this_calculation": ["Our DFT code, PBE+U DFPT Γ-point phonons, permittivity and Born charges with their ground state (68 atoms, 8 k-points): 48 min on 16 vCPUs (AMD EPYC)."]}}